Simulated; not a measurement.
{"formula": "ZrNiBi", "space_group": "F-43m", "property": "dilute substitutional solute", "of": {"solute": "Fe"}, "method": {"name": "r²SCAN supercell, relaxed in a fixed cell and corrected for its strain", "program": "dft", "known_error": "In pure non-magnetic metals, plain r²SCAN missed 22 measured heats of solution by 0.13 eV on average and up to 0.5, 32 changes of volume by 0.6 Å³ and up to 3.8, with transition metals' the worst, and 18 bindings with a vacancy by 0.07 eV and up to 0.2, and all three heats at saturation were 0.3 to 0.7 eV too high; no compound was checked."}, "notes": ["One atom of Fe took the place of one of Bi or Ni or Zr in a supercell of 48 atoms that repeats every 10.8 Å, and the atoms were relaxed in the fixed cell. Each of three unlike sites was calculated.", "The values leave out spin–orbit coupling.", "The remaining notes are on the crystal's structure and ground state.", "A real form can lie above another if it is made at high pressure or temperature. DFT can also misrank two forms, as r²SCAN puts rutile above anatase, and hcp Co above bcc."], "caution": "Some of these results are doubtful; see the notes after them.", "structure": {"cell": {"a": 6.24}, "sites": [["Zr", "4a", 0, 0, 0], ["Ni", "4c", 0.25, 0.25, 0.25], ["Bi", "4b", 0.5, 0.5, 0.5]], "relaxed_in": "r²SCAN", "starting_structure": "a calculated one from the Materials Project"}, "values": {"replaces": "Bi", "heat_of_solution_from_its_element_eV": -1.28, "chemical_potential_of_the_replaced_atom_for_that_heat_from_its_element_eV": -0.38, "heat_of_solution_at_saturation_eV": -1.28, "change_of_volume_Å3_per_solute_atom": -9.0, "solute_moment_μB": 2.3}, "ground_state": {"method": "r²SCAN", "program": "dft", "energy_above_hull_meV_per_atom": 88, "magnetic_order": "none"}, "notes_on_the_results": {"notes": ["Those differ slightly, which adds to the error of any difference between the runs, and can by itself fail a check.", "Its heat of solution on Bi is −1.28 eV, counted from ferromagnetic bcc Fe (space group Im-3m), so dissolving it gives off heat. By these energies the host lies above a mixture of other phases, and so can't grow in equilibrium. The conditions that those would set stand in for its growth, with a chemical potential, counted from the element at 0 K, of −0.38 eV for Bi. The heat would be −0.28 eV on Ni and 0.66 eV on Zr. None of the compounds of Fe that were calculated would form first in that growth, so the heat at saturation is the same. With little or no cost even then, it may dissolve far beyond the dilute limit, or form a compound that isn't listed. The host lies 88 meV per atom above its competing phases of other formulas, and is taken as level with them for the chemical potentials, which is a convention: setting them by the host and some of those phases could move a heat by many times that much. r²SCAN puts the magnetic metal Fe too low in energy beside many of its compounds, so a heat that is counted from it may be some tenths of an eV too high, above all where the solute loses its moment.", "With the Fe on Bi, relaxing moves the nearest atoms: 4 Ni by 0.13 Å outwards; 6 Zr by 0.38 Å inwards. The Fe stays on the site, and as nearest neighbours has 6 Zr at 2.74 Å and 4 Ni at 2.83 Å. By the cell's stress and the host's bulk modulus, each atom of Fe would shrink the crystal by 9.0 Å³, or 45% of a mean atom's volume. For the fixed cell's strain, 0.02 eV has been taken off its energy there. The Fe has a moment of 2.31 μB. A real solute's may fluctuate or be screened, which this calculation can't show, and its size and heat depend on it. The cell has a net moment of 0.64 μB, along the solute's. The host's largest moments, up to 0.11 μB, are on 6 Zr at 3.1 Å from the solute's site.", "On Ni the Fe would change the volume by −1.2 Å³, has a moment of 1.11 μB, and has 4 Zr at 2.64 Å and 4 Bi at 2.72 Å. On Zr it would change the volume by −5.6 Å³, has a moment of 3.02 μB, and has 4 Ni at 2.74 to 2.82 Å and 6 Bi at 3.00 to 3.03 Å.", "No site between the atoms was calculated. Each cell was relaxed again after the Fe had been pushed 0.3 Å off its place, so that no symmetry could hold it. That lowered the cell's energy by 0.19 eV for the lone Fe on Zr, and the results above are for that form. A lower form may still have been missed. Zero-point motion and the entropy of vibrations are left out.", "The remaining notes are on the crystal's structure and ground state.", "Another structure of this formula, one from Alexandria in space group Pmma, lies 43 meV per atom below the crystal."]}, "run_times": {"this_property": ["Choice of a supercell: 3 s on 16 vCPUs (AMD EPYC).", "r²SCAN single point, 3 runs (3 atoms, 3,456 k-points): 13 to 17 s each on 4 vCPUs (Intel Xeon), summing to 46 s.", "r²SCAN single point, 5 runs (48 atoms, spin-polarised): from 21 s to 12 min (both of those: 3×3×3 k-mesh) on 16 vCPUs, summing to 21 min.", "r²SCAN single point (48 atoms, 6×6×6 k-mesh, spin-polarised): 48 min on 32 vCPUs (Intel Xeon).", "r²SCAN relaxation in a fixed cell, 12 runs (48 atoms, 3×3×3 k-mesh): from 15 s (3 steps) to 6.3 min (spin-polarised, 7 steps) on 16 vCPUs, summing to 22 min.", "r²SCAN single point, 2 runs (48 atoms, spin-polarised): 1.9 min (3×3×3 k-mesh) and 22 min (6×6×6 k-mesh) on 16 vCPUs.", "r²SCAN relaxation in a fixed cell (48 atoms, 3×3×3 k-mesh, spin-polarised, 6 steps): 7.5 min on 16 vCPUs (AMD EPYC).", "Together these used 45 vCPU-hours.", "Its runs, timed or not, include those on the perfect crystal, but not any shared ones behind its elements' energies and its competing phases."]}}